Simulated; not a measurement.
{"formula": "K2ThP2", "space_group": "P-3m1", "property": "effective masses", "method": {"name": "r²SCAN+rVV10 without spin–orbit coupling or phonons, as the bare bands' conductivity masses, averaged over each edge's carriers at 300 K", "program": "The DFT code and BoltzTraP2 26.3.1", "known_error": "We have no test on the bands of thorium, whose masses depend strongly on the functional."}, "notes": ["A carrier's mass is the harmonic mean over directions.", "The distance to the next band is the least at one k-point, among the states within 0.1 eV of the edge.", "In reality an actinide's 5f bands are much changed by spin–orbit coupling and by correlation, which are left out, so the figures for any edge that is made of them are only a rough guide.", "Coordinates of k are in the reciprocal axes of the conventional cell.", "The remaining notes are on the crystal's structure and ground state.", "The gap in r²SCAN+rVV10 is typically 20 to 30% too narrow, by our tests."], "caution": "Some of these results are doubtful; see the notes after them.", "structure": {"cell": {"a": 4.479, "c": 8.462}, "sites": [["K", "2d", "1/3", "2/3", 0.3744], ["Th", "1a", 0, 0, 0], ["P", "2d", "1/3", "2/3", 0.8259]], "relaxed_in": "r²SCAN+rVV10", "starting_structure": "a calculated one from the Alexandria database"}, "values": {"electron_mass_mₑ": 0.88, "electron_masses_by_direction_mₑ": {"in the ab plane": 0.76, "along c": 1.3}, "electron_density_of_states_mass_mₑ": 3.3, "effective_density_of_conduction_states_at_300_K_per_cm3": 1.5e+20, "conduction_bottom_at": "M", "distance_to_the_next_conduction_band_eV": 0.81, "hole_mass_mₑ": 1.5, "hole_masses_by_direction_mₑ": {"in the ab plane": 1.1, "along c": 8.5}, "hole_density_of_states_mass_mₑ": 8.0, "effective_density_of_valence_states_at_300_K_per_cm3": 5.7e+20, "valence_top_at": "near k = (0.2, 0.17, 0.48)", "distance_to_the_next_valence_band_eV": 0.0}, "ground_state": {"method": "r²SCAN+rVV10", "program": "dft", "energy_above_hull_meV_per_atom": 61, "magnetic_order": "none"}, "notes_on_the_results": {"notes": ["HSE06 puts the valence top at A, so the holes' masses may differ from these.", "The remaining notes are on the crystal's structure and ground state.", "The crystal's relaxation moved far from the starting structure."]}, "run_times": {"this_property": ["r²SCAN+rVV10 single point with band energies, 2 runs (5 atoms, 75 k-points): 8 s (bands at 1 k-point) and 10 s (bands at 50 k-points) on 4 vCPUs (Intel Xeon).", "r²SCAN+rVV10 single point with band energies, 4 runs (5 atoms, 75 k-points): from 5 s (bands at 246 k-points) to 7 s (bands at 320 k-points) on 16 vCPUs, summing to 23 s.", "BoltzTraP2, band interpolation and Boltzmann transport (5 atoms, 3 bands, 523 irreducible k-points): 5 s on 4 vCPUs (AMD EPYC).", "Together these used 7.7 vCPU-minutes."]}}